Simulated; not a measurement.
{"material": "Aem2 Ta₃S₂(010) on Pnma PdGe(011)", "family": "joints between two conductors", "design": {"substrate": "PdGe", "film": "Ta3S2", "fit": 1}, "method": "One abrupt interface between two stoichiometric slabs in vacuum, at 0 K, with the film strained to the substrate. Indices are on the axes of each space group's standard setting. Each crystal was relaxed beforehand in r²SCAN+rVV10 in VASP. The learned potential PET-MAD ranked its faces and endings, and with D3 chose the arrangement, and but for magnetic metals and some other magnets set the film's thinning and inner displacements and each slab's far face, which DFT holds as they are. r²SCAN+rVV10 in our DFT code (PAW, 480 eV, dipole correction) relaxed up to 6 Å on each side of the interface, and the same atoms of each slab alone, for up to three pairs of endings. The values are those of the pair with the highest work of separation less the cost of its two cuts, which is the potential's less what the bare slabs gain in DFT.", "check_against_measurements": {"summary": "The works were compared with published values for 30 pairs. The 6 pairs of solid elements, whose values rest on estimated surface energies, were 0.27 J/m² off (root mean square), but the 24 of a metal on a carbide, nitride or boride, mostly measured as liquid drops and then raised by 28% (the median by which the solid metals' calculated surface energies exceed their liquids' measured surface tensions), were 1.3 J/m² too high on average, and their differences hardly beat predicting none (1.15 against 1.26 J/m²). The work functions of 41 faces, nearly all of elements, were 0.31 eV off, and 0.11 eV too low on average. Works between other compounds, and the distance, are unchecked. About a fifth of the library was added after this comparison: most of its magnets, ordered alloys and semimetals, every crystal of over 24 atoms, and those with Pr, Nd or a noble gas.", "properties": {"work of separation": {"bar": "missed, with an error in a change of 1.18 J/m², against a bar of 0.45 and 1.44 for predicting no change", "least_change_taken_as_resolved": "1.45 J/m²"}, "contact potential": {"bar": "missed, with an error in a change of 0.41 eV, against a bar of 0.30 and 0.82 for predicting no change", "least_change_taken_as_resolved": "0.45 eV"}}}, "warnings": ["Nothing tests how far the two crystals would react in time, or whether this interface could be grown. Other faces, endings or oxygen contents can give very different values."], "substrate": {"formula": "PdGe", "space_group": "Pnma", "lattice_lengths_A": [5.766, 3.518, 6.301], "face": "(011)", "cells_in_the_ending": 1, "outer_planes_before_relaxing": "Ge₂, Pd₂ at 0.8 Å, Pd₂ at 1.2 Å, Ge₂ at 2.0 Å", "on_the_relaxed_bare_face": "each element's outermost atom lies at a depth of 0.0 Å for Ge and 0.9 Å for Pd", "bare_work_function_eV": 4.72}, "film": {"formula": "Ta3S2", "space_group": "Aem2", "lattice_lengths_A": [7.476, 17.226, 5.619], "face": "(010)", "cells_in_the_ending": 1, "outer_planes_before_relaxing": "S₂, Ta₂S₂ at 1.2 Å, Ta₂ at 2.2 Å", "on_the_relaxed_bare_face": "each element's outermost atom lies at a depth of 0.0 Å for S and 1.3 Å for Ta", "note": "The lattice lengths are the unstrained crystal's, and the bare levels the strained film's.", "bare_work_function_eV": 4.98}, "fit": "1 cell of Ta₃S₂(010) on 1 of PdGe(011), with [001] along [100], in 41.6 Å² and 72 atoms; the film is strained by +2.6% and −3.5% in the plane and +0.9% along its normal", "values": {"work_of_separation_J_per_m2": 0.63, "shortest_distance_across_A": 2.59, "contact_potential_eV": 0.27}, "standard_errors": {}, "definitions": {"work_of_separation_J_per_m2": "The energy to part the interface into two relaxed slabs, with the film still strained.", "shortest_distance_across_A": "The shortest distance between an atom of the substrate and one of the film.", "contact_potential_eV": "The film's work function less the substrate's, on the bare faces that join."}, "search": ["the learned potential PET-MAD, with D3's dispersion, relaxed 32 placings, and has a work of separation of 0.78 J/m² for this one", "PdGe ends, before relaxing and in one cell of its face, in Ge₂, Pd₂ at 0.8 Å, Pd₂ at 1.2 Å, Ge₂ at 2.0 Å", "Ta₃S₂ ends, before relaxing and in one cell of its face, in S₂, Ta₂S₂ at 1.2 Å, Ta₂ at 2.2 Å"], "other_endings": [], "bonding": "shortest distance across 2.59 Å (S–Pd, the film's atom first); contacts within 1.17 times their covalent radii and 0.7 Å of both atoms' shortest: S–Pd 4.8 per nm² at 2.59–2.76 Å, Ta–Ge 2.4 per nm² at 2.82 Å", "structure": {"cell_A": [[5.766, 0.0, 0.0], [0.0, 7.217, 0.0], [0.0, 0.0, 43.2]], "symbols": "Ge Ge Pd Pd Pd Pd Ge Ge Ge Ge Pd Pd Pd Pd Ge Ge Ge Ge Pd Pd Pd Pd Ge Ge Ge Ge Pd Pd Pd Pd Ge Ge S S Ta Ta S S Ta Ta Ta Ta Ta Ta Ta Ta S S Ta Ta S S S S Ta Ta S S Ta Ta Ta Ta Ta Ta Ta Ta S S Ta Ta S S", "substrate_atoms": 32, "positions_from_the_learned_potential_A": [[1.9, 0.42, 7.27], [1.0, 4.03, 7.27], [2.86, 2.59, 8.13], [0.03, 6.2, 8.12], [2.81, 5.48, 8.37], [0.08, 1.88, 8.37], [3.95, 0.41, 9.06], [4.71, 4.02, 9.06], [1.78, 2.06, 10.26], [1.1, 5.67, 10.26], [2.93, 4.19, 11.06], [5.72, 0.58, 11.06], [2.88, 7.17, 11.39], [0.01, 3.56, 11.39], [3.95, 2.08, 12.21], [4.7, 5.69, 12.21], [1.82, 3.79, 13.29], [1.07, 0.18, 13.29], [2.9, 5.92, 14.15], [5.76, 2.31, 14.13], [2.86, 1.66, 14.42], [0.03, 5.27, 14.42], [3.95, 3.79, 15.25], [4.72, 0.19, 15.27], [1.79, 5.47, 16.4], [1.08, 1.89, 16.41], [2.96, 0.43, 17.07], [5.65, 4.02, 17.1], [2.88, 3.33, 17.41], [0.02, 6.91, 17.45], [3.76, 5.6, 18.31], [4.8, 1.88, 18.22], [2.8, 5.8, 35.93], [5.68, 3.53, 35.93], [0.8, 5.37, 34.61], [3.68, 3.97, 34.61], [0.03, 0.42, 34.63], [2.91, 1.7, 34.63], [3.68, 6.7, 33.7], [0.8, 2.64, 33.7], [2.2, 4.73, 32.21], [5.08, 4.61, 32.21], [0.66, 7.18, 32.26], [3.54, 2.16, 32.26], [0.85, 2.64, 30.8], [3.73, 6.7, 30.81], [2.94, 1.69, 29.94], [0.06, 0.43, 29.94], [3.68, 3.96, 29.77], [0.8, 5.37, 29.76], [0.02, 3.36, 28.61], [2.9, 5.98, 28.61], [0.02, 5.98, 27.22], [2.9, 3.36, 27.21], [3.68, 5.37, 26.06], [0.8, 3.96, 26.06], [2.94, 0.44, 25.88], [0.05, 1.69, 25.88], [0.84, 6.7, 25.02], [3.73, 2.64, 25.01], [5.08, 4.74, 23.59], [2.21, 4.62, 23.6], [3.55, 7.18, 23.56], [0.66, 2.17, 23.57], [3.69, 2.63, 22.12], [0.84, 6.72, 22.15], [0.02, 1.68, 21.2], [2.96, 0.42, 21.2], [0.79, 3.95, 21.22], [3.76, 5.36, 21.1], [2.74, 3.4, 19.95], [0.17, 5.89, 19.91]], "relaxed_positions_A": [[1.9, 0.42, 7.27], [1.0, 4.03, 7.27], [2.86, 2.59, 8.13], [0.03, 6.2, 8.12], [2.81, 5.48, 8.37], [0.08, 1.88, 8.37], [3.95, 0.41, 9.06], [4.71, 4.02, 9.06], [1.78, 2.06, 10.26], [1.1, 5.67, 10.26], [2.93, 4.19, 11.06], [5.72, 0.58, 11.06], [2.88, 7.17, 11.39], [0.01, 3.56, 11.39], [3.95, 2.08, 12.21], [4.7, 5.69, 12.21], [1.8, 3.8, 13.3], [1.07, 0.19, 13.3], [2.91, 5.92, 14.17], [5.74, 2.32, 14.16], [2.83, 1.68, 14.42], [0.03, 5.29, 14.43], [3.95, 3.8, 15.24], [4.69, 0.21, 15.24], [1.78, 5.48, 16.45], [1.07, 1.9, 16.47], [2.95, 0.44, 17.08], [5.63, 4.03, 17.12], [2.89, 3.33, 17.42], [-0.03, 6.9, 17.42], [3.73, 5.6, 18.34], [4.79, 1.87, 18.21], [2.8, 5.76, 35.99], [5.68, 3.49, 35.98], [0.79, 5.32, 34.67], [3.67, 3.93, 34.67], [0.02, 0.38, 34.69], [2.91, 1.66, 34.69], [3.67, 6.65, 33.75], [0.79, 2.6, 33.75], [2.19, 4.68, 32.27], [5.07, 4.57, 32.27], [0.65, 7.13, 32.32], [3.53, 2.12, 32.32], [0.84, 2.6, 30.86], [3.72, 6.66, 30.87], [2.93, 1.64, 29.99], [0.05, 0.39, 30.0], [3.67, 3.92, 29.82], [0.79, 5.33, 29.82], [0.01, 3.32, 28.66], [2.9, 5.94, 28.66], [0.02, 5.94, 27.27], [2.89, 3.31, 27.27], [3.68, 5.33, 26.11], [0.79, 3.92, 26.11], [2.93, 0.39, 25.94], [0.05, 1.64, 25.94], [0.84, 6.66, 25.07], [3.72, 2.6, 25.07], [5.12, 4.69, 23.64], [2.25, 4.57, 23.64], [3.58, 7.12, 23.62], [0.69, 2.14, 23.64], [3.71, 2.58, 22.17], [0.84, 6.66, 22.2], [0.05, 1.62, 21.28], [2.95, 0.39, 21.27], [0.8, 3.89, 21.26], [3.77, 5.35, 21.15], [2.8, 3.38, 20.01], [0.16, 5.83, 19.95]], "largest_force_eV_per_A": 0.018}, "run_times": ["structure search with the learned potential PET-MAD and D3 (72 atoms): 207 s on 16 vCPUs (AMD EPYC).", "r²SCAN+rVV10 relaxation of a slab in our DFT code, 3 runs (32 to 72 atoms): 35 to 105 s each on 16 vCPUs (AMD EPYC).", "r²SCAN+rVV10 single point of a slab in our DFT code, 3 runs (32 to 72 atoms): 47 to 204 s each on 16 vCPUs (AMD EPYC, Intel Xeon)."]}